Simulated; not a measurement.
{"material": "amorphous Hf₀.₇Mg₀.₃O₁.₇ on monolayer WSe₂", "family": "amorphous insulators on monolayer channels", "design": {"channel": "WSe2", "host": "Hf", "guest": "Mg", "share": 0.3, "nitrogen": 0}, "what": "one cell of amorphous Hf₀.₇Mg₀.₃O₁.₇", "formula": "Hf28Mg12O68", "method": "Quenched from the melt with the learned potential PET-MAD, which also gave the vibrations, and relaxed with its cell in r²SCAN (our DFT code). The gap with vibrations is from one snapshot, so its difference from the gap at rest is noisy. A gap is at Γ. It passes over one filled level for every 20 anions, and up to as many empty ones that are spread over fewer than ten atoms. The optical permittivity is from r²SCAN in VASP.", "check_against_measurements": {"summary": "This method failed its check, against 20 barriers for holes by photoemission on MoS₂ and WS₂ of one or more layers. A change of insulator was 1.31 eV off (root mean square), where 0.5 was allowed and predicting no change gives 1.28. The values were 1.0 eV off, and the worst, one each of TiO₂ and ZnO, 2.5 eV. Three changes of channel on silica were 0.95 eV off, against 0.57. Six conduction edges by internal photoemission were from 0.4 eV too low to 1.4 eV too high. These figures are from before hydrogen was tethered to the anions in the melt. The channel's gap, which the barrier for electrons subtracts, is unchecked, as are the density, the permittivity and the bonds.", "properties": {}}, "caveats": ["By our own rule, a cell is partly crystallised if its cations' strongest Bragg peak is over half a perfect crystal's. Glassy ones have 0.15 to 0.4 of it, and some lie between.", "The hybrid's gaps of these glasses can miss those of real films by about 2 eV either way. Silica's is 9.9 eV against a measured 8.9 (Afanas'ev and Stesmans, 2000)."], "quench_ps": 15.3, "partly_crystallised": false, "density_g_cm3": 7.722, "optical_permittivity_zz": 3.81, "gap_ev": {"r2scan": 4.64, "hse06": 5.701, "dielectric_dependent_pbe0": 6.569, "dielectric_dependent_pbe0_with_vibrations": 6.471}, "cations": {"Hf": {"anions_around": 6.143, "median_bond_angstrom": 2.101}, "Mg": {"anions_around": 4.667, "median_bond_angstrom": 2.037}}, "largest_force_left_ev_angstrom": 0.024, "structure_from_learned_potential": {"lattice_angstrom": [[11.065, 0.0, 0.0], [0.0, 11.065, 0.0], [0.0, 0.0, 11.065]], "sites_fractional": [["O", 0.6403, 0.0222, 0.8786], ["O", 0.6025, 0.3085, 0.2814], ["O", 0.9391, 0.5413, 0.8593], ["O", 0.3671, 0.1075, 0.8634], ["O", 0.3811, 0.0581, 0.3765], ["O", 0.6563, 0.6205, 0.0294], ["Mg", 0.7196, 0.8918, 0.3713], ["Mg", 0.8598, 0.7852, 0.1138], ["Hf", 0.7105, 0.1253, 0.5777], ["O", 0.6231, 0.9884, 0.4946], ["Hf", 0.4474, 0.3309, 0.5875], ["O", 0.3858, 0.9724, 0.1063], ["O", 0.4487, 0.7481, 0.1834], ["Mg", 0.4492, 0.41, 0.9225], ["Mg", 0.2667, 0.2018, 0.7496], ["O", 0.4382, 0.8313, 0.4504], ["Hf", 0.3294, 0.8074, 0.0435], ["Mg", 0.6561, 0.1376, 0.2731], ["O", 0.098, 0.8614, 0.5472], ["O", 0.2113, 0.8691, 0.9069], ["Hf", 0.9573, 0.1757, 0.3927], ["Hf", 0.044, 0.3944, 0.8424], ["Hf", 0.5902, 0.9806, 0.05], ["O", 0.8072, 0.7853, 0.4984], ["O", 0.0392, 0.9758, 0.7575], ["O", 0.7944, 0.3728, 0.0852], ["Hf", 0.0624, 0.9144, 0.2983], ["O", 0.3208, 0.1757, 0.5701], ["O", 0.3983, 0.5064, 0.5994], ["O", 0.119, 0.082, 0.3454], ["Hf", 0.8613, 0.6467, 0.3832], ["O", 0.6293, 0.3361, 0.562], ["O", 0.7055, 0.55, 0.7959], ["O", 0.99, 0.9237, 0.1394], ["Mg", 0.925, 0.421, 0.209], ["O", 0.3078, 0.5205, 0.1941], ["Hf", 0.2599, 0.2015, 0.3868], ["O", 0.3018, 0.3175, 0.9778], ["O", 0.0943, 0.2185, 0.7878], ["Hf", 0.0282, 0.4153, 0.5527], ["O", 0.9039, 0.0636, 0.926], ["O", 0.1098, 0.281, 0.4573], ["O", 0.942, 0.2286, 0.2219], ["Mg", 0.6285, 0.2976, 0.0772], ["Hf", 0.5652, 0.6721, 0.884], ["Hf", 0.192, 0.869, 0.7199], ["Hf", 0.3228, 0.1474, 0.0357], ["O", 0.7653, 0.5452, 0.5161], ["O", 0.2343, 0.8503, 0.2613], ["O", 0.7277, 0.1331, 0.1086], ["Mg", 0.0445, 0.6511, 0.9649], ["O", 0.9247, 0.1208, 0.5731], ["Hf", 0.547, 0.1709, 0.8348], ["Hf", 0.193, 0.4147, 0.0866], ["O", 0.1832, 0.7023, 0.081], ["O", 0.0834, 0.4935, 0.2277], ["O", 0.9057, 0.9735, 0.392], ["O", 0.3435, 0.9346, 0.6689], ["O", 0.7319, 0.872, 0.0271], ["O", 0.0408, 0.3341, 0.0338], ["O", 0.9017, 0.3581, 0.4195], ["O", 0.4086, 0.3185, 0.7613], ["Hf", 0.4443, 0.6396, 0.4843], ["Hf", 0.797, 0.8921, 0.8516], ["O", 0.8837, 0.7809, 0.7094], ["O", 0.5291, 0.551, 0.3469], ["O", 0.1655, 0.5097, 0.9315], ["O", 0.918, 0.3561, 0.6782], ["O", 0.1483, 0.4405, 0.6885], ["Mg", 0.1398, 0.6871, 0.5342], ["O", 0.7845, 0.5128, 0.2852], ["Hf", 0.1818, 0.6434, 0.2565], ["Mg", 0.6139, 0.6462, 0.2037], ["O", 0.3779, 0.3416, 0.4168], ["O", 0.7976, 0.9951, 0.693], ["Mg", 0.2848, 0.5435, 0.7492], ["O", 0.8789, 0.2982, 0.8838], ["O", 0.2112, 0.6965, 0.6955], ["O", 0.5715, 0.6879, 0.5983], ["O", 0.0056, 0.5839, 0.4979], ["Hf", 0.7216, 0.3887, 0.408], ["O", 0.9472, 0.8097, 0.9395], ["O", 0.5134, 0.158, 0.0353], ["Hf", 0.4414, 0.4098, 0.2524], ["O", 0.0194, 0.7326, 0.3146], ["Hf", 0.0557, 0.9586, 0.965], ["O", 0.7354, 0.2015, 0.7382], ["O", 0.9059, 0.612, 0.0824], ["O", 0.5086, 0.4261, 0.0919], ["O", 0.2981, 0.2653, 0.2086], ["O", 0.7546, 0.7512, 0.266], ["Hf", 0.8011, 0.519, 0.9752], ["Hf", 0.4165, 0.8971, 0.2854], ["Hf", 0.9259, 0.9112, 0.5844], ["Hf", 0.8856, 0.2103, 0.0508], ["O", 0.6132, 0.3301, 0.8925], ["Hf", 0.4416, 0.0094, 0.5454], ["O", 0.6675, 0.7858, 0.7875], ["O", 0.5928, 0.9693, 0.2454], ["O", 0.5332, 0.1356, 0.6469], ["O", 0.7585, 0.1864, 0.4093], ["O", 0.2658, 0.6441, 0.4198], ["Mg", 0.7417, 0.3743, 0.7534], ["Hf", 0.9252, 0.157, 0.7576], ["O", 0.4852, 0.8207, 0.9535], ["Hf", 0.7401, 0.6725, 0.6505], ["O", 0.4197, 0.5751, 0.8633], ["O", 0.1548, 0.0855, 0.0409]]}, "structure_after_r2scan": {"lattice_angstrom": [[10.804, 0.034, -0.132], [0.034, 11.197, -0.034], [-0.132, -0.034, 11.337]], "sites_fractional": [["O", 0.6336, 0.0287, 0.8723], ["O", 0.6268, 0.3148, 0.2669], ["O", 0.9319, 0.5268, 0.8627], ["O", 0.2914, 0.061, 0.8357], ["O", 0.3768, 0.0426, 0.3835], ["O", 0.6374, 0.6073, 0.018], ["Mg", 0.687, 0.8756, 0.38], ["Mg", 0.836, 0.779, 0.1076], ["Hf", 0.7235, 0.132, 0.5845], ["O", 0.6329, 0.9957, 0.5032], ["Hf", 0.4567, 0.3322, 0.5887], ["O", 0.3924, 0.9753, 0.0876], ["O", 0.4472, 0.7507, 0.1705], ["Mg", 0.4191, 0.3881, 0.9257], ["Mg", 0.2704, 0.1949, 0.7302], ["O", 0.5049, 0.8114, 0.3995], ["Hf", 0.3213, 0.8022, 0.0405], ["Mg", 0.7048, 0.1422, 0.2664], ["O", 0.1031, 0.8785, 0.5762], ["O", 0.1913, 0.8623, 0.9185], ["Hf", 0.9619, 0.1745, 0.4069], ["Hf", 0.0616, 0.3991, 0.8328], ["Hf", 0.5924, 0.0121, 0.0486], ["O", 0.8036, 0.7875, 0.5004], ["O", 0.0391, 0.982, 0.7749], ["O", 0.8035, 0.367, 0.0808], ["Hf", 0.0553, 0.923, 0.2942], ["O", 0.3302, 0.1759, 0.568], ["O", 0.4012, 0.4999, 0.5763], ["O", 0.1223, 0.087, 0.3449], ["Hf", 0.8692, 0.6543, 0.3911], ["O", 0.6401, 0.3497, 0.5678], ["O", 0.7013, 0.5519, 0.7806], ["O", 0.9731, 0.9072, 0.142], ["Mg", 0.9212, 0.461, 0.1836], ["O", 0.3098, 0.5184, 0.2243], ["Hf", 0.2674, 0.1973, 0.3863], ["O", 0.2618, 0.2976, 0.9753], ["O", 0.1027, 0.2291, 0.7563], ["Hf", 0.0412, 0.4222, 0.5527], ["O", 0.8896, 0.0579, 0.934], ["O", 0.126, 0.2857, 0.4603], ["O", 0.8923, 0.1542, 0.2419], ["Mg", 0.6282, 0.3071, 0.0797], ["Hf", 0.5497, 0.654, 0.869], ["Hf", 0.2117, 0.8887, 0.7367], ["Hf", 0.2949, 0.1236, 0.995], ["O", 0.7692, 0.5516, 0.5211], ["O", 0.2356, 0.862, 0.2541], ["O", 0.711, 0.1457, 0.0883], ["Mg", 0.0292, 0.6399, 0.9778], ["O", 0.9289, 0.1238, 0.5827], ["Hf", 0.5834, 0.1976, 0.8292], ["Hf", 0.1881, 0.4029, 0.1208], ["O", 0.1771, 0.7003, 0.0869], ["O", 0.0797, 0.5222, 0.2342], ["O", 0.9184, 0.9743, 0.4098], ["O", 0.3625, 0.9194, 0.6445], ["O", 0.7034, 0.8734, 0.024], ["O", 0.0331, 0.3171, 0.1377], ["O", 0.9101, 0.3551, 0.429], ["O", 0.4228, 0.2954, 0.7671], ["Hf", 0.4578, 0.6425, 0.4667], ["Hf", 0.7762, 0.8944, 0.851], ["O", 0.8743, 0.7895, 0.7119], ["O", 0.5445, 0.5419, 0.3427], ["O", 0.1407, 0.4922, 0.971], ["O", 0.9303, 0.381, 0.6784], ["O", 0.1655, 0.4516, 0.6904], ["Mg", 0.1467, 0.7115, 0.5397], ["O", 0.8009, 0.5159, 0.2969], ["Hf", 0.191, 0.6579, 0.261], ["Mg", 0.607, 0.6528, 0.1948], ["O", 0.424, 0.3077, 0.4159], ["O", 0.7982, 0.0033, 0.7013], ["Mg", 0.3022, 0.5617, 0.7147], ["O", 0.9413, 0.2798, 0.9061], ["O", 0.2221, 0.7156, 0.7022], ["O", 0.5571, 0.6897, 0.6037], ["O", 0.0196, 0.5898, 0.5025], ["Hf", 0.728, 0.3948, 0.4065], ["O", 0.9222, 0.8023, 0.9424], ["O", 0.4874, 0.1707, 0.9871], ["Hf", 0.4485, 0.3991, 0.2578], ["O", 0.0312, 0.7468, 0.3367], ["Hf", 0.0354, 0.9441, 0.9722], ["O", 0.7553, 0.2234, 0.7441], ["O", 0.8821, 0.6023, 0.0762], ["O", 0.4784, 0.4045, 0.0902], ["O", 0.295, 0.276, 0.2254], ["O", 0.7524, 0.749, 0.267], ["Hf", 0.7815, 0.5005, 0.9583], ["Hf", 0.4248, 0.9057, 0.2715], ["Hf", 0.9254, 0.9164, 0.5917], ["Hf", 0.9037, 0.2038, 0.0688], ["O", 0.6388, 0.3527, 0.9048], ["Hf", 0.4522, 0.0229, 0.5483], ["O", 0.6534, 0.7812, 0.7894], ["O", 0.5968, 0.9892, 0.2397], ["O", 0.5476, 0.1459, 0.651], ["O", 0.7566, 0.1964, 0.425], ["O", 0.2784, 0.6741, 0.4279], ["Mg", 0.7545, 0.4011, 0.7023], ["Hf", 0.9413, 0.1488, 0.7738], ["O", 0.432, 0.7793, 0.9141], ["Hf", 0.7347, 0.6823, 0.6495], ["O", 0.4184, 0.5385, 0.8421], ["O", 0.1215, 0.0869, 0.0474]]}, "run_times": ["r²SCAN and HSE06 on the channel in our DFT code, 2 runs (3 to 12 atoms): 24 to 45 s each on 16 vCPUs (AMD EPYC, Intel Xeon).", "melt, quench and vibrations of the glass with PET-MAD, 6 runs (108 atoms): 838 to 2,374 s each on 4 vCPUs (AMD EPYC, Intel Xeon).", "r²SCAN relaxation of the glass in our DFT code, 6 runs (108 atoms): 96 to 877 s each on 16 vCPUs (AMD EPYC).", "levels of the glass in our DFT code, once with HSE06 and twice with dielectric-dependent PBE0, 6 runs (108 atoms): 447 to 866 s each on 16 vCPUs (AMD EPYC).", "melt and quench of the film with PET-MAD, 16 runs (139 atoms): 1,595 to 2,445 s each on 4 vCPUs (AMD EPYC).", "relaxation of the sheet on the film with PET-MAD and D3, 16 runs (175 atoms): 423 to 785 s each on 4 vCPUs (AMD EPYC).", "r²SCAN+rVV10 relaxation of the stack in our DFT code, 16 runs (175 atoms): 116 to 274 s each on 16 vCPUs (AMD EPYC, Intel Xeon)."]}